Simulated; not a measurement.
{"formula": "Sr4Te3Se", "space_group": "P2/c", "property": "surface energy and band edges", "of": {"face": "(1 2 1)", "termination": "Sr4Te3Se, with Sr4Te3Se at 3.28 Å beneath it as cut"}, "method": {"name": "r²SCAN+rVV10 on a slab, with HSE06 for the band edges that are marked so", "program": "dft", "known_error": "In our tests on ten faces, ionisation energies were on average 0.4 eV off in HSE06 and 0.8 in r²SCAN, and up to 1.1 and 1.7 too low (MgO), and seven faces' affinities 0.3 and 0.4 eV off on average, and up to 0.9 and 1.2; the surface energy is untested."}, "notes": ["The cut breaks 7.0 Sr–Te (3.27 to 3.37 Å) and 2.3 Sr–Se (3.20 to 3.21 Å) bonds per nm², for the two new faces together.", "The slab is bare and stoichiometric. A learned potential (PET-OMat) chose its cut and starting positions, from which r²SCAN+rVV10 relaxed it, with its middle held. A reconstruction may have been missed.", "The remaining notes are on the crystal's structure and ground state.", "The gap in r²SCAN+rVV10 is typically 20 to 30% too narrow, by our tests.", "With spin–orbit coupling a gap in r²SCAN+rVV10 is usually too narrow, so it needn't be nearer the real one than the gap without."], "structure": {"cell": {"a": 8.043, "b": 9.288, "c": 8.033, "beta": 109.49}, "sites": [["Sr", "4g", 0.2538, 0.132, 0.0073], ["Sr", "4g", 0.2621, 0.3814, 0.4977], ["Te", "2e", 0, 0.1258, 0.25], ["Te", "2e", 0, 0.624, 0.25], ["Te", "2f", 0.5, 0.8739, 0.25], ["Se", "2f", 0.5, 0.3772, 0.25]], "relaxed_in": "r²SCAN+rVV10", "starting_structure": "a calculated one from the Alexandria database", "slab": {"atoms": 96, "thickness_A": 19.7, "surface_cell": {"a": 13.13, "b": 13.13, "gamma": 90.1}}}, "values": {"surface_energy_J_per_m2": 0.44, "ionisation_energy_eV": 4.65, "electron_affinity_eV": 2.53, "ionisation_energy_hse06_eV": 4.85, "electron_affinity_hse06_eV": 2.35, "gap_at_face_eV": 2.12, "tensile_surface_stress_averaged_over_directions_N_per_m": 0.7, "outer_atoms_move_out_from_slab_middle_A": {"Sr": -0.09, "Se": -0.1, "Te": 0.1}}, "ground_state": {"method": "r²SCAN+rVV10", "program": "dft", "energy_above_hull_meV_per_atom": 16, "magnetic_order": "none"}, "notes_on_the_results": {"notes": ["The values leave out spin–orbit coupling, which takes the crystal's gap from 2.12 to 1.88 eV, and can move both band edges."]}, "run_times": {"this_property": ["The learned potential PET-OMat, first guess at the structure, which DFT may not use (16 atoms): 10 s on 4 vCPUs (AMD EPYC).", "The learned potential PET-OMat, screening and relaxations of candidate slabs, 3 runs (at most 128 atoms): from 24 s (1 face) to 4.1 min (16 faces) on 16 vCPUs, summing to 5.3 min.", "r²SCAN+rVV10 relaxation in a fixed cell, 8 runs (4 k-points, cell with vacuum): from 18 s (48 atoms, 4 steps) to 6.8 min (96 atoms, 5 steps) on 16 vCPUs, summing to 11 min.", "r²SCAN+rVV10 single point, 10 runs (cell with vacuum): from 13 s (32 atoms, 9 k-points) to 75 s (48 atoms, 9 k-points) on 16 vCPUs, summing to 5.1 min.", "r²SCAN+rVV10 single point, 5 runs: from 26 s (16 atoms, 3×3×3 k-mesh) to 58 s (32 atoms, 4 k-points, cell with vacuum) on 4 vCPUs (Intel Xeon), summing to 3.2 min.", "r²SCAN+rVV10 single point with band energies, 4 runs (cell with vacuum): from 38 s (48 atoms, 9 k-points, bands at 20 k-points) to 14 min (96 atoms, 4 k-points, bands at 14 k-points) on 16 vCPUs, summing to 19 min.", "r²SCAN+rVV10 single point with band energies (16 atoms, 20 k-points, bands at 1 k-point): 24 s on 4 vCPUs (Intel Xeon).", "HSE06 single point with band energies (16 atoms, 20 k-points, bands at 2 k-points): 40 s on 32 vCPUs (Intel Xeon).", "HSE06 single point, 4 runs (cell with vacuum): from 33 s to 1.7 min (both of those: 32 atoms, 4 k-points) on 16 vCPUs, summing to 4.3 min.", "Together these used 13 vCPU-hours.", "These runs were for 4 cuts of its faces together."]}}